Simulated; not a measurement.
{"series": "Wet etching by H₂O₂, as an oxidant, with 3 further water molecules: Ge–H, with F or GeH₃ on the centre", "what_changes": "the number of GeH₃ groups on the centre", "about": "These values are gathered from the members' own records, and the series may have further members that aren't given here. A pair of members is compared in the methods that have both. The methods disagree on it if two put it in opposite orders, each by more than any stated margin, and it's otherwise too close to tell if one is within that margin. Signs are counted likewise. A percentage is null where the mean size is within the margin. Agreement between methods doesn't show that they're right.", "quantities": [{"quantity": "the free-energy barrier at 25 °C, in kJ/mol, as the largest rise from the separate reactants, their complex or an intermediate", "methods_and_checks": ["Each cluster is a free molecule, whose name gives the bond that breaks after a dash, or as atoms 1 and 2 of its SMILES, and one step's rate isn't a film's etch rate. The functionals' values are def2-TZVPD single points by PySCF 2.15.1, in SMD water unless another continuum is named, on B3LYP-D4's structures, which a learned potential proposed, and with B3LYP-D4's vibrations. Any CCSD(T) is Psi4 1.11's DLPNO, with MP2's correction to the basis limit and ωB97M-V's solvation. The separate reactants are the cluster alone, and the etchant with its waters, each at 1 mol/L but for water, which is pure. Every method's barrier is along the path whose top is the lowest found by ωB97M-V, though it may start from a minimum beside that path, and every method's highest free energy is on that same path, which needn't be the lowest by the other methods. These calculations missed their check against measurements. ωB97M-V's barriers are 13 kJ/mol (17%) off on average for molecules in water, and order 49 of 53 clearly different pairs rightly, but its differences are about as far off as the measured ones are large. Against films' etch rates it's 27 kJ/mol (30%) off for Si, Ge and their compounds, and 44 (54%) too low for metals' oxides. It orders only 24 of 35 clear pairs of films rightly, and wrongly makes nitride faster than silica in dilute HF, and Ge slower than Si in H₂O₂.", "In our oxidations by peroxides, ωB97M-V is on average 14 kJ/mol (about 12% of the barrier) above CCSD(T) at 100 highest saddles whose O–O is over 1.7 Å, by up to 49, but on average level with it at 292 shorter ones. So a barrier with a long O–O is probably too high, and its choice between two mechanisms with unlike O–O lengths is unreliable.", "The products' complex is the lowest oxidised form that was found, which may lie further steps beyond the last saddle."], "members": [{"member": "GeF₃–H", "note": "Oxidation in several steps.", "ωB97M-V": 109.7, "PBE0-D3(BJ)": 100.5, "r²SCAN-D4": 57.0, "LC-ωPBE-D3(BJ)": 135.6, "CCSD(T)": 125.3, "ωB97M-V in C-PCM": 103.4}, {"member": "Ge(GeH₃)F₂–H", "note": "Oxidation in several steps. Its record lists a doubt.", "ωB97M-V": 134.0, "PBE0-D3(BJ)": 118.5, "r²SCAN-D4": 87.5, "LC-ωPBE-D3(BJ)": 155.4, "ωB97M-V in C-PCM": 135.8}, {"member": "Ge(GeH₃)₂F–H", "note": "Oxidation in several steps.", "ωB97M-V": 144.5, "PBE0-D3(BJ)": 132.5, "LC-ωPBE-D3(BJ)": 164.3, "ωB97M-V in C-PCM": 153.2}, {"member": "Ge(GeH₃)₃–H", "note": "Oxidation in one step. Its record lists a doubt.", "ωB97M-V": 152.2, "PBE0-D3(BJ)": 116.6, "r²SCAN-D4": 79.2, "LC-ωPBE-D3(BJ)": 173.3, "ωB97M-V in C-PCM": 164.3}]}, {"quantity": "the path's highest free energy above the separate reactants at 25 °C, in kJ/mol", "methods_and_checks": ["Each cluster is a free molecule, whose name gives the bond that breaks after a dash, or as atoms 1 and 2 of its SMILES, and one step's rate isn't a film's etch rate. The functionals' values are def2-TZVPD single points by PySCF 2.15.1, in SMD water unless another continuum is named, on B3LYP-D4's structures, which a learned potential proposed, and with B3LYP-D4's vibrations. Any CCSD(T) is Psi4 1.11's DLPNO, with MP2's correction to the basis limit and ωB97M-V's solvation. The separate reactants are the cluster alone, and the etchant with its waters, each at 1 mol/L but for water, which is pure. Every method's barrier is along the path whose top is the lowest found by ωB97M-V, though it may start from a minimum beside that path, and every method's highest free energy is on that same path, which needn't be the lowest by the other methods. These calculations missed their check against measurements. ωB97M-V's barriers are 13 kJ/mol (17%) off on average for molecules in water, and order 49 of 53 clearly different pairs rightly, but its differences are about as far off as the measured ones are large. Against films' etch rates it's 27 kJ/mol (30%) off for Si, Ge and their compounds, and 44 (54%) too low for metals' oxides. It orders only 24 of 35 clear pairs of films rightly, and wrongly makes nitride faster than silica in dilute HF, and Ge slower than Si in H₂O₂.", "In our oxidations by peroxides, ωB97M-V is on average 14 kJ/mol (about 12% of the barrier) above CCSD(T) at 100 highest saddles whose O–O is over 1.7 Å, by up to 49, but on average level with it at 292 shorter ones. So a barrier with a long O–O is probably too high, and its choice between two mechanisms with unlike O–O lengths is unreliable.", "The products' complex is the lowest oxidised form that was found, which may lie further steps beyond the last saddle."], "members": [{"member": "GeF₃–H", "ωB97M-V": 109.7, "PBE0-D3(BJ)": 100.5, "r²SCAN-D4": 57.0, "LC-ωPBE-D3(BJ)": 135.6, "CCSD(T)": 125.3, "ωB97M-V in C-PCM": 103.4}, {"member": "Ge(GeH₃)F₂–H", "ωB97M-V": 134.0, "PBE0-D3(BJ)": 118.5, "r²SCAN-D4": 87.5, "LC-ωPBE-D3(BJ)": 155.4, "ωB97M-V in C-PCM": 135.8}, {"member": "Ge(GeH₃)₂F–H", "ωB97M-V": 144.5, "PBE0-D3(BJ)": 132.5, "LC-ωPBE-D3(BJ)": 164.3, "ωB97M-V in C-PCM": 153.2}, {"member": "Ge(GeH₃)₃–H", "ωB97M-V": 152.2, "PBE0-D3(BJ)": 116.6, "r²SCAN-D4": 79.2, "LC-ωPBE-D3(BJ)": 173.3, "ωB97M-V in C-PCM": 164.3}]}, {"quantity": "the free energy of the whole reaction with the neutral reagent, between separate molecules with no explicit water at 25 °C, in kJ/mol", "methods_and_checks": ["Each cluster is a free molecule, whose name gives the bond that breaks after a dash, or as atoms 1 and 2 of its SMILES, and one step's rate isn't a film's etch rate. The functionals' values are def2-TZVPD single points by PySCF 2.15.1, in SMD water unless another continuum is named, on B3LYP-D4's structures, which a learned potential proposed, and with B3LYP-D4's vibrations. Any CCSD(T) is Psi4 1.11's DLPNO, with MP2's correction to the basis limit and ωB97M-V's solvation. The separate reactants are the cluster alone, and the etchant with its waters, each at 1 mol/L but for water, which is pure.", "Against eight measured equilibria, ωB97M-V's net reactions are 28 kJ/mol (109%) too favourable for the four in which HF replaces a borate's OH, and 6 (47%) off on average for the rest."], "members": [{"member": "GeF₃–H", "ωB97M-V": -348.7, "PBE0-D3(BJ)": -346.3, "r²SCAN-D4": -350.1, "LC-ωPBE-D3(BJ)": -351.0, "CCSD(T)": -361.9, "ωB97M-V in C-PCM": -350.4}, {"member": "Ge(GeH₃)F₂–H", "ωB97M-V": -386.0, "PBE0-D3(BJ)": -381.1, "r²SCAN-D4": -384.9, "LC-ωPBE-D3(BJ)": -386.0, "CCSD(T)": -397.1, "ωB97M-V in C-PCM": -380.3}, {"member": "Ge(GeH₃)₂F–H", "ωB97M-V": -375.9, "PBE0-D3(BJ)": -370.6, "r²SCAN-D4": -373.7, "LC-ωPBE-D3(BJ)": -375.7, "CCSD(T)": -385.6, "ωB97M-V in C-PCM": -368.6}, {"member": "Ge(GeH₃)₃–H", "ωB97M-V": -348.3, "PBE0-D3(BJ)": -343.7, "r²SCAN-D4": -345.5, "LC-ωPBE-D3(BJ)": -348.1, "CCSD(T)": -357.7, "ωB97M-V in C-PCM": -339.7}], "agreement": {"margin": 4.0, "all methods": {"on_each_member's_sign": {"agree": 4, "disagree": 0}, "on_each_pair's_order": {"agree": 5, "disagree": 0, "too_close_to_tell": 1}}, "PBE0-D3(BJ) against ωB97M-V": {"on_each_member's_sign": {"agree": 4, "disagree": 0}, "on_each_pair's_order": {"agree": 5, "disagree": 0, "too_close_to_tell": 1}, "mean_difference": 4.3, "mean_absolute_difference_as_percent_of_the_mean_size": 1.2, "mean_absolute_difference_in_changes_between_members_as_percent_of_their_mean_size": 6.4}, "r²SCAN-D4 against ωB97M-V": {"on_each_member's_sign": {"agree": 4, "disagree": 0}, "on_each_pair's_order": {"agree": 5, "disagree": 0, "too_close_to_tell": 1}, "mean_difference": 1.17, "mean_absolute_difference_as_percent_of_the_mean_size": 0.5, "mean_absolute_difference_in_changes_between_members_as_percent_of_their_mean_size": 9.8}, "LC-ωPBE-D3(BJ) against ωB97M-V": {"on_each_member's_sign": {"agree": 4, "disagree": 0}, "on_each_pair's_order": {"agree": 5, "disagree": 0, "too_close_to_tell": 1}, "mean_difference": -0.475, "mean_absolute_difference_as_percent_of_the_mean_size": 0.2, "mean_absolute_difference_in_changes_between_members_as_percent_of_their_mean_size": 5.5}, "CCSD(T) against ωB97M-V": {"on_each_member's_sign": {"agree": 4, "disagree": 0}, "on_each_pair's_order": {"agree": 5, "disagree": 0, "too_close_to_tell": 1}, "mean_difference": -10.9, "mean_absolute_difference_as_percent_of_the_mean_size": 3.0, "mean_absolute_difference_in_changes_between_members_as_percent_of_their_mean_size": 9.1}, "ωB97M-V in C-PCM against ωB97M-V": {"on_each_member's_sign": {"agree": 4, "disagree": 0}, "on_each_pair's_order": {"agree": 5, "disagree": 0, "too_close_to_tell": 1}, "mean_difference": 4.97, "mean_absolute_difference_as_percent_of_the_mean_size": 1.6, "mean_absolute_difference_in_changes_between_members_as_percent_of_their_mean_size": 23.2}}}]}